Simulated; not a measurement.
{"material": "amorphous Ga₀.₉Zn₀.₁O₁.₄₅ on InGaAs₂", "family": "amorphous insulators on silicon, germanium and other cubic channels", "design": {"channel": "InGaAs2", "host": "Ga", "guest": "Zn", "share": 0.1, "nitrogen": 0}, "what": "one periodic stack of amorphous Ga₀.₉Zn₀.₁O₁.₄₅ and InGaAs₂(001), with two interfaces", "formula": "Ga88In24Zn7As40O115", "method": "A stack is periodic, with two abrupt interfaces on InGaAs₂(001), and has no native oxide, interlayer, hydrogen or fixed charge. Both of the channel's faces end in Ga and In. The insulator has just enough extra anions to take the electrons of the faces' cut bonds. The channel is an unstrained, ordered cell of eight atoms, and not a random alloy. The insulator was melted and quenched between the faces by the learned potential PET-MAD, with every mass set to 25 u, under restraints that keep the channel whole, its back bonds free of anions, the anions apart and the film unpolarised. Then r²SCAN relaxed it for up to about eight steps at one k-point, with the channel's inner planes held, and lined up the two sides by the potentials at their atoms. The insulator's edges are medians over 6 cells of the glass alone, which PET-MAD quenched and r²SCAN relaxed. They are from PBE0 with 1/ε∞ of exact exchange, in one snapshot of PET-MAD's zero-point and 300 K vibrations. The channel's edges are HSE06's at r²SCAN's lattice, with the valence edge raised as spin–orbit coupling raises r²SCAN's. The code is our DFT code, but for the channel's lattice and spin–orbit shift and the glass's ε∞, which are VASP's.", "check_against_measurements": {"summary": "This method failed its check, against internal photoemission from one group on 12 channels and photoemission from seven groups on silicon. Between channels, a change in the insulator's conduction edge over the channel's valence edge was 0.68 eV off (root mean square), where 0.5 was allowed and predicting no change gives 0.70. A change of insulator was 0.69 eV off for electrons, against 0.64, and 0.87 for holes, against 0.92. Without silica, both were about twice as far off as predicting no change. Against internal photoemission, the conduction edges of insulators other than silica lay 0.5 eV too low on silicon, on average, and 0.5 eV too high on germanium. Barriers for holes were 0.7 eV too high on average, and Al₂O₃'s and HfO₂'s on silicon 0.9 to 2.3 eV too high. Nine of the alloy channels weren't compared, SiGe among them. The channel's gap, which the barrier for electrons subtracts, is unchecked, as are the density, the permittivity and the bonds.", "properties": {}}, "caveats": ["The potential feels no long-range field, and it sets where the ions near the interface end up, and so the interface's dipole. Melting eight pairs again in r²SCAN moved their mean barriers by up to 0.7 eV, and the standard errors leave that out.", "A stack has a gap if r²SCAN gives it over 0.3 eV at its one k-point. The others are averaged in, and the mean is unsound if they are the majority.", "By our own rule, a cell is partly crystallised if its cations' strongest Bragg peak is over half a perfect crystal's. Glassy ones have 0.15 to 0.4 of it, and some lie between.", "The hybrid's gaps of these glasses can miss those of real films by about 2 eV either way. Silica's is 9.9 eV against a measured 8.9 (Afanas'ev and Stesmans, 2000)."], "this_stack": {"electron_barrier_ev": 0.744, "hole_barrier_ev": 3.272, "r2scan_gap_at_one_k_point_ev": 1.235}, "mean_of_all_stacks": {"electron_barrier_ev": 0.676, "hole_barrier_ev": 3.341, "percent_with_a_gap": 100.0}, "partly_crystallised": false, "strongest_bragg_peak_of_the_cations": 0.222, "mean_atom_of_the_channel_faces": {"bonds_to_insulator_anions": 2.188, "bonds_to_insulator_cations": 0.375, "bonds_along_the_face": 0.0, "share_with_under_four_bonds": 0.062}, "largest_force_left_ev_angstrom": 0.038, "quench_ps": 14.1, "structure_from_learned_potential": {"lattice_angstrom": [[11.782, 0.0, 0.0], [0.0, 11.782, 0.0], [0.0, 0.0, 34.444]], "sites_fractional": [["Ga", 0.9713, 0.0041, 0.4245], ["In", 0.2938, 0.3094, 0.4407], ["Ga", 0.0074, 0.5085, 0.4231], ["In", 0.2734, 0.801, 0.4349], ["Ga", 0.4947, 0.026, 0.4187], ["In", 0.7931, 0.2885, 0.4273], ["Ga", 0.5131, 0.5228, 0.428], ["In", 0.7625, 0.7856, 0.4287], ["As", 0.1298, 0.3765, 0.3872], ["As", 0.374, 0.1561, 0.3853], ["As", 0.112, 0.879, 0.3875], ["As", 0.3897, 0.6492, 0.3889], ["As", 0.6258, 0.3855, 0.3881], ["As", 0.8929, 0.1456, 0.3805], ["As", 0.6159, 0.8855, 0.3821], ["As", 0.884, 0.6391, 0.386], ["Ga", 0.0155, 0.2606, 0.3407], ["In", 0.2497, 0.0061, 0.3442], ["Ga", 0.0066, 0.7531, 0.3423], ["In", 0.2588, 0.5103, 0.3449], ["Ga", 0.5053, 0.2574, 0.3425], ["In", 0.7568, 0.0081, 0.3418], ["Ga", 0.503, 0.756, 0.3419], ["In", 0.7552, 0.5082, 0.3425], ["As", 0.1151, 0.125, 0.2993], ["As", 0.385, 0.375, 0.2993], ["As", 0.1151, 0.625, 0.2993], ["As", 0.385, 0.875, 0.2993], ["As", 0.6151, 0.125, 0.2993], ["As", 0.885, 0.375, 0.2993], ["As", 0.6151, 0.625, 0.2993], ["As", 0.885, 0.875, 0.2993], ["Ga", 0.0, 0.0, 0.2565], ["In", 0.25, 0.25, 0.2565], ["Ga", 0.0, 0.5, 0.2565], ["In", 0.25, 0.75, 0.2565], ["Ga", 0.5, 0.0, 0.2565], ["In", 0.75, 0.25, 0.2565], ["Ga", 0.5, 0.5, 0.2565], ["In", 0.75, 0.75, 0.2565], ["As", 0.1151, 0.375, 0.2138], ["As", 0.385, 0.125, 0.2138], ["As", 0.1151, 0.875, 0.2138], ["As", 0.385, 0.625, 0.2138], ["As", 0.6151, 0.375, 0.2138], ["As", 0.885, 0.125, 0.2138], ["As", 0.6151, 0.875, 0.2138], ["As", 0.885, 0.625, 0.2138], ["Ga", 0.0, 0.25, 0.171], ["In", 0.25, 0.0, 0.171], ["Ga", 0.0, 0.75, 0.171], ["In", 0.25, 0.5, 0.171], ["Ga", 0.5, 0.25, 0.171], ["In", 0.75, 0.0, 0.171], ["Ga", 0.5, 0.75, 0.171], ["In", 0.75, 0.5, 0.171], ["As", 0.1151, 0.125, 0.1283], ["As", 0.385, 0.375, 0.1283], ["As", 0.1151, 0.625, 0.1283], ["As", 0.385, 0.875, 0.1283], ["As", 0.6151, 0.125, 0.1283], ["As", 0.885, 0.375, 0.1283], ["As", 0.6151, 0.625, 0.1283], ["As", 0.885, 0.875, 0.1283], ["Ga", 0.9979, 0.9996, 0.0852], ["In", 0.2556, 0.2466, 0.0845], ["Ga", 0.0091, 0.4893, 0.0856], ["In", 0.255, 0.7427, 0.0858], ["Ga", 0.4989, 0.0013, 0.0842], ["In", 0.7507, 0.2522, 0.084], ["Ga", 0.5051, 0.4929, 0.0848], ["In", 0.7551, 0.7421, 0.0857], ["As", 0.1284, 0.374, 0.0389], ["As", 0.3752, 0.1155, 0.0405], ["As", 0.1204, 0.8723, 0.0443], ["As", 0.3845, 0.6149, 0.0413], ["As", 0.6264, 0.3835, 0.0406], ["As", 0.8868, 0.1226, 0.0397], ["As", 0.6238, 0.8727, 0.0448], ["As", 0.8821, 0.5999, 0.0438], ["Ga", 0.0409, 0.2173, 0.0009], ["In", 0.2462, 0.9772, 0.991], ["Ga", 0.9879, 0.747, 0.0135], ["In", 0.2553, 0.5023, 0.9905], ["Ga", 0.5206, 0.2298, 0.0065], ["In", 0.7317, 0.0135, 0.9981], ["Ga", 0.4833, 0.7691, 0.0067], ["In", 0.7639, 0.5048, 0.986], ["Ga", 0.5135, 0.1661, 0.5073], ["Ga", 0.4557, 0.9116, 0.8581], ["O", 0.0941, 0.9092, 0.8313], ["O", 0.1407, 0.1107, 0.8805], ["Ga", 0.2843, 0.3149, 0.5279], ["O", 0.9319, 0.0537, 0.8915], ["O", 0.1474, 0.4841, 0.5993], ["O", 0.7817, 0.2565, 0.5707], ["Ga", 0.4025, 0.3138, 0.9176], ["Ga", 0.6175, 0.6506, 0.9379], ["O", 0.0497, 0.6813, 0.6084], ["O", 0.2617, 0.0596, 0.6104], ["O", 0.771, 0.4582, 0.5217], ["O", 0.3056, 0.8067, 0.4931], ["O", 0.9083, 0.4112, 0.4537], ["O", 0.0428, 0.9196, 0.6382], ["O", 0.0501, 0.0425, 0.5602], ["O", 0.1769, 0.6085, 0.9499], ["Ga", 0.7348, 0.846, 0.5232], ["Ga", 0.7097, 0.5998, 0.505], ["O", 0.3156, 0.2855, 0.8676], ["O", 0.6445, 0.4724, 0.5966], ["O", 0.9318, 0.1144, 0.8086], ["Ga", 0.9145, 0.399, 0.5074], ["Ga", 0.4722, 0.9286, 0.6598], ["Ga", 0.7312, 0.6198, 0.5993], ["Ga", 0.1094, 0.5769, 0.6514], ["O", 0.2008, 0.254, 0.5652], ["O", 0.8401, 0.5598, 0.8607], ["Ga", 0.4536, 0.5014, 0.7648], ["Ga", 0.8078, 0.7922, 0.9454], ["O", 0.7866, 0.06, 0.6118], ["O", 0.3486, 0.6617, 0.596], ["Zn", 0.1212, 0.7591, 0.9367], ["Ga", 0.391, 0.8343, 0.9324], ["O", 0.1209, 0.0968, 0.9781], ["O", 0.9638, 0.2484, 0.737], ["Ga", 0.0357, 0.0323, 0.6799], ["Ga", 0.7108, 0.6524, 0.8586], ["O", 0.5598, 0.1462, 0.6085], ["Ga", 0.5305, 0.088, 0.9316], ["O", 0.7654, 0.7441, 0.8189], ["Ga", 0.7786, 0.0953, 0.8017], ["O", 0.5404, 0.347, 0.8883], ["Ga", 0.0972, 0.7555, 0.8428], ["O", 0.0122, 0.4505, 0.6589], ["Ga", 0.359, 0.419, 0.6763], ["Ga", 0.4547, 0.8923, 0.4967], ["O", 0.4117, 0.6369, 0.7894], ["O", 0.3578, 0.4319, 0.7307], ["Ga", 0.8597, 0.2, 0.617], ["O", 0.8409, 0.8861, 0.685], ["O", 0.1667, 0.1029, 0.6865], ["Zn", 0.0515, 0.1143, 0.9272], ["O", 0.7691, 0.9454, 0.942], ["O", 0.4117, 0.9206, 0.445], ["O", 0.6911, 0.1408, 0.6893], ["Zn", 0.1267, 0.3368, 0.6316], ["O", 0.7343, 0.0079, 0.8455], ["O", 0.6799, 0.7093, 0.7138], ["O", 0.0633, 0.0229, 0.465], ["O", 0.6944, 0.6834, 0.5514], ["O", 0.5919, 0.7043, 0.6233], ["O", 0.0409, 0.5075, 0.7412], ["Ga", 0.8746, 0.6676, 0.791], ["O", 0.8109, 0.7336, 0.6305], ["Ga", 0.0125, 0.5559, 0.5786], ["Ga", 0.692, 0.8834, 0.8133], ["O", 0.7874, 0.3627, 0.7301], ["O", 0.0122, 0.508, 0.5277], ["O", 0.4016, 0.8876, 0.9856], ["O", 0.4328, 0.0274, 0.5289], ["O", 0.0299, 0.6912, 0.6809], ["Zn", 0.2179, 0.5094, 0.906], ["O", 0.6495, 0.5006, 0.938], ["O", 0.5454, 0.8611, 0.8202], ["Ga", 0.9285, 0.4054, 0.7533], ["O", 0.3866, 0.15, 0.9195], ["Ga", 0.7115, 0.0298, 0.472], ["Ga", 0.6781, 0.3463, 0.7699], ["Ga", 0.8633, 0.4528, 0.6467], ["O", 0.7855, 0.1762, 0.4734], ["O", 0.219, 0.6188, 0.535], ["O", 0.0764, 0.4861, 0.8747], ["O", 0.4313, 0.0796, 0.6729], ["O", 0.6652, 0.1505, 0.9118], ["Ga", 0.3037, 0.7526, 0.544], ["Ga", 0.0288, 0.1292, 0.7643], ["Ga", 0.2876, 0.1393, 0.6574], ["O", 0.4559, 0.4034, 0.808], ["O", 0.8077, 0.3081, 0.6518], ["O", 0.3397, 0.0133, 0.8438], ["Ga", 0.5581, 0.177, 0.6603], ["O", 0.8297, 0.9887, 0.5181], ["O", 0.5715, 0.1052, 0.458], ["O", 0.237, 0.5285, 0.6751], ["Ga", 0.5563, 0.8015, 0.5814], ["O", 0.8224, 0.9515, 0.4394], ["O", 0.3704, 0.4325, 0.5497], ["Ga", 0.3628, 0.9919, 0.5751], ["Ga", 0.2904, 0.7381, 0.7767], ["O", 0.9521, 0.249, 0.5227], ["O", 0.4677, 0.9176, 0.6053], ["O", 0.4638, 0.7835, 0.5391], ["O", 0.1014, 0.5971, 0.4526], ["O", 0.7154, 0.7346, 0.9035], ["Ga", 0.9654, 0.5794, 0.8967], ["O", 0.5696, 0.3171, 0.5238], ["O", 0.9132, 0.5093, 0.9406], ["O", 0.2003, 0.4368, 0.7983], ["Ga", 0.8776, 0.8996, 0.7373], ["Ga", 0.1481, 0.5331, 0.4968], ["Ga", 0.7633, 0.0168, 0.6643], ["Ga", 0.2823, 0.533, 0.5762], ["Ga", 0.8323, 0.4063, 0.8447], ["O", 0.9477, 0.397, 0.8083], ["O", 0.5812, 0.0945, 0.9836], ["Ga", 0.7769, 0.0472, 0.8973], ["O", 0.4642, 0.5293, 0.6572], ["O", 0.3713, 0.2325, 0.4931], ["O", 0.5203, 0.3261, 0.6689], ["O", 0.7872, 0.7291, 0.4867], ["Ga", 0.2925, 0.1314, 0.8757], ["O", 0.2345, 0.8754, 0.9377], ["O", 0.24, 0.7119, 0.8286], ["O", 0.7288, 0.5168, 0.6691], ["O", 0.299, 0.8879, 0.7707], ["Ga", 0.827, 0.2316, 0.7012], ["O", 0.6242, 0.8956, 0.4873], ["Ga", 0.9608, 0.7777, 0.6419], ["Ga", 0.0472, 0.667, 0.7329], ["O", 0.9395, 0.765, 0.7545], ["O", 0.0289, 0.723, 0.89], ["Ga", 0.4322, 0.6759, 0.6422], ["O", 0.5667, 0.594, 0.8556], ["O", 0.5986, 0.4704, 0.7468], ["Ga", 0.3911, 0.6532, 0.8461], ["O", 0.2773, 0.2979, 0.6534], ["O", 0.632, 0.9207, 0.6629], ["Zn", 0.2079, 0.4959, 0.7371], ["Ga", 0.8956, 0.3528, 0.9328], ["Ga", 0.7016, 0.7786, 0.668], ["Zn", 0.9918, 0.9965, 0.5103], ["O", 0.1481, 0.1061, 0.7974], ["O", 0.7702, 0.9541, 0.7721], ["O", 0.3395, 0.5188, 0.8668], ["O", 0.7701, 0.3286, 0.9646], ["O", 0.297, 0.4046, 0.9417], ["Ga", 0.1363, 0.9655, 0.5966], ["O", 0.41, 0.795, 0.6738], ["O", 0.4946, 0.9478, 0.9098], ["O", 0.8197, 0.3208, 0.8875], ["Ga", 0.03, 0.0528, 0.847], ["O", 0.401, 0.7751, 0.8798], ["O", 0.6752, 0.8968, 0.5705], ["O", 0.866, 0.5231, 0.5977], ["Ga", 0.228, 0.974, 0.8049], ["O", 0.6937, 0.4071, 0.82], ["O", 0.5832, 0.5603, 0.477], ["O", 0.0063, 0.2619, 0.9503], ["O", 0.2433, 0.8816, 0.5687], ["O", 0.4857, 0.7134, 0.9542], ["Ga", 0.6791, 0.369, 0.5571], ["O", 0.7239, 0.6946, 0.9772], ["O", 0.6885, 0.1962, 0.7789], ["O", 0.8234, 0.5506, 0.7614], ["Ga", 0.6513, 0.051, 0.5821], ["Ga", 0.5963, 0.4465, 0.6477], ["O", 0.5153, 0.295, 0.9578], ["O", 0.0173, 0.6425, 0.813], ["Ga", 0.5593, 0.4387, 0.8471], ["Ga", 0.0724, 0.4921, 0.8206], ["O", 0.4047, 0.4413, 0.4541], ["O", 0.1973, 0.6654, 0.7438], ["O", 0.6514, 0.1066, 0.5311], ["Ga", 0.7117, 0.5624, 0.7228], ["O", 0.9576, 0.7844, 0.9631], ["O", 0.9027, 0.1142, 0.6713], ["Ga", 0.6513, 0.3253, 0.9279], ["Zn", 0.4796, 0.4428, 0.5047], ["O", 0.1936, 0.3837, 0.4897], ["Ga", 0.8058, 0.1639, 0.5264], ["Ga", 0.3124, 0.3985, 0.832], ["O", 0.9989, 0.9999, 0.7328], ["Ga", 0.0606, 0.2014, 0.5593], ["O", 0.0084, 0.2388, 0.6083]]}, "structure_after_r2scan": {"lattice_angstrom": [[11.782, 0.0, 0.0], [0.0, 11.782, 0.0], [0.0, 0.0, 34.444]], "sites_fractional": [["Ga", 0.9667, 0.9955, 0.4243], ["In", 0.2863, 0.2966, 0.4407], ["Ga", 0.0003, 0.5002, 0.4239], ["In", 0.2636, 0.7902, 0.4345], ["Ga", 0.4843, 0.0145, 0.4177], ["In", 0.7863, 0.2817, 0.4277], ["Ga", 0.5058, 0.5124, 0.4286], ["In", 0.7541, 0.7758, 0.4309], ["As", 0.1247, 0.3704, 0.3878], ["As", 0.368, 0.1495, 0.3848], ["As", 0.106, 0.8718, 0.387], ["As", 0.3861, 0.6432, 0.3893], ["As", 0.6201, 0.3784, 0.3884], ["As", 0.8896, 0.141, 0.3813], ["As", 0.6127, 0.879, 0.3825], ["As", 0.8793, 0.6341, 0.3874], ["Ga", 0.0115, 0.2575, 0.3409], ["In", 0.2446, 0.0003, 0.3441], ["Ga", 0.0011, 0.7481, 0.3421], ["In", 0.2546, 0.5055, 0.3454], ["Ga", 0.5014, 0.2529, 0.3426], ["In", 0.7533, 0.0044, 0.3421], ["Ga", 0.4993, 0.7512, 0.3417], ["In", 0.7507, 0.5031, 0.3431], ["As", 0.1151, 0.125, 0.2993], ["As", 0.385, 0.375, 0.2993], ["As", 0.1151, 0.625, 0.2993], ["As", 0.385, 0.875, 0.2993], ["As", 0.6151, 0.125, 0.2993], ["As", 0.885, 0.375, 0.2993], ["As", 0.6151, 0.625, 0.2993], ["As", 0.885, 0.875, 0.2993], ["Ga", 0.0, 0.0, 0.2565], ["In", 0.25, 0.25, 0.2565], ["Ga", 0.0, 0.5, 0.2565], ["In", 0.25, 0.75, 0.2565], ["Ga", 0.5, 0.0, 0.2565], ["In", 0.75, 0.25, 0.2565], ["Ga", 0.5, 0.5, 0.2565], ["In", 0.75, 0.75, 0.2565], ["As", 0.1151, 0.375, 0.2138], ["As", 0.385, 0.125, 0.2138], ["As", 0.1151, 0.875, 0.2138], ["As", 0.385, 0.625, 0.2138], ["As", 0.6151, 0.375, 0.2138], ["As", 0.885, 0.125, 0.2138], ["As", 0.6151, 0.875, 0.2138], ["As", 0.885, 0.625, 0.2138], ["Ga", 0.0, 0.25, 0.171], ["In", 0.25, 0.0, 0.171], ["Ga", 0.0, 0.75, 0.171], ["In", 0.25, 0.5, 0.171], ["Ga", 0.5, 0.25, 0.171], ["In", 0.75, 0.0, 0.171], ["Ga", 0.5, 0.75, 0.171], ["In", 0.75, 0.5, 0.171], ["As", 0.1151, 0.125, 0.1283], ["As", 0.385, 0.375, 0.1283], ["As", 0.1151, 0.625, 0.1283], ["As", 0.385, 0.875, 0.1283], ["As", 0.6151, 0.125, 0.1283], ["As", 0.885, 0.375, 0.1283], ["As", 0.6151, 0.625, 0.1283], ["As", 0.885, 0.875, 0.1283], ["Ga", 0.9966, 0.0002, 0.0849], ["In", 0.2533, 0.2487, 0.0844], ["Ga", 0.0073, 0.4906, 0.0856], ["In", 0.2531, 0.7441, 0.0855], ["Ga", 0.4972, 0.0021, 0.0843], ["In", 0.7509, 0.2523, 0.0838], ["Ga", 0.5032, 0.4945, 0.085], ["In", 0.7537, 0.7436, 0.0855], ["As", 0.1241, 0.3748, 0.0384], ["As", 0.3704, 0.1134, 0.0405], ["As", 0.116, 0.8717, 0.0433], ["As", 0.3821, 0.6153, 0.0408], ["As", 0.6215, 0.3819, 0.0406], ["As", 0.8855, 0.1225, 0.0388], ["As", 0.6199, 0.8729, 0.0443], ["As", 0.8774, 0.5981, 0.0435], ["Ga", 0.0387, 0.218, 0.9999], ["In", 0.2411, 0.9766, 0.9902], ["Ga", 0.9825, 0.7448, 0.013], ["In", 0.249, 0.5048, 0.9903], ["Ga", 0.5151, 0.2274, 0.0067], ["In", 0.7274, 0.014, 0.9982], ["Ga", 0.4781, 0.7708, 0.0062], ["In", 0.7537, 0.5019, 0.9866], ["Ga", 0.506, 0.1498, 0.5079], ["Ga", 0.4468, 0.908, 0.8575], ["O", 0.0866, 0.9039, 0.8305], ["O", 0.131, 0.1058, 0.8788], ["Ga", 0.2765, 0.2966, 0.5285], ["O", 0.9214, 0.051, 0.8924], ["O", 0.141, 0.466, 0.6006], ["O", 0.7743, 0.2372, 0.5708], ["Ga", 0.3935, 0.3101, 0.9184], ["Ga", 0.6085, 0.6472, 0.938], ["O", 0.0401, 0.6614, 0.6092], ["O", 0.2594, 0.037, 0.6108], ["O", 0.7628, 0.4428, 0.5227], ["O", 0.2953, 0.7926, 0.4927], ["O", 0.9022, 0.4002, 0.4546], ["O", 0.0352, 0.9, 0.6381], ["O", 0.0478, 0.0254, 0.5613], ["O", 0.1678, 0.608, 0.9494], ["Ga", 0.7336, 0.8515, 0.5205], ["Ga", 0.6978, 0.5867, 0.5076], ["O", 0.3046, 0.2806, 0.8685], ["O", 0.6376, 0.4457, 0.5993], ["O", 0.9308, 0.099, 0.8079], ["Ga", 0.906, 0.3823, 0.5082], ["Ga", 0.4656, 0.9079, 0.6581], ["Ga", 0.7215, 0.5936, 0.6021], ["Ga", 0.0998, 0.5578, 0.6525], ["O", 0.1922, 0.238, 0.5662], ["O", 0.8314, 0.5564, 0.8595], ["Ga", 0.4447, 0.4914, 0.7648], ["Ga", 0.7982, 0.7888, 0.9458], ["O", 0.7759, 0.0412, 0.6121], ["O", 0.3463, 0.6411, 0.5955], ["Zn", 0.112, 0.7591, 0.936], ["Ga", 0.3843, 0.8315, 0.9319], ["O", 0.1187, 0.099, 0.9765], ["O", 0.9533, 0.2335, 0.7372], ["Ga", 0.0256, 0.0138, 0.6791], ["Ga", 0.7007, 0.6478, 0.8589], ["O", 0.5508, 0.1245, 0.6099], ["Ga", 0.522, 0.0843, 0.932], ["O", 0.7546, 0.7369, 0.8184], ["Ga", 0.7765, 0.0851, 0.8016], ["O", 0.5304, 0.3427, 0.8883], ["Ga", 0.0894, 0.7492, 0.8418], ["O", 0.0038, 0.4308, 0.6599], ["Ga", 0.3496, 0.4009, 0.6774], ["Ga", 0.4452, 0.8779, 0.4959], ["O", 0.4036, 0.6284, 0.7887], ["O", 0.3497, 0.418, 0.7316], ["Ga", 0.8496, 0.1814, 0.6173], ["O", 0.8341, 0.8697, 0.6849], ["O", 0.1537, 0.0906, 0.6836], ["Zn", 0.0446, 0.1167, 0.9264], ["O", 0.7595, 0.9415, 0.9419], ["O", 0.4037, 0.9078, 0.4445], ["O", 0.6827, 0.1215, 0.6906], ["Zn", 0.1197, 0.3171, 0.6323], ["O", 0.7308, 0.9986, 0.8453], ["O", 0.6709, 0.695, 0.714], ["O", 0.061, 0.0086, 0.4646], ["O", 0.6672, 0.6499, 0.5557], ["O", 0.5853, 0.6852, 0.6251], ["O", 0.0318, 0.4932, 0.742], ["Ga", 0.8642, 0.656, 0.792], ["O", 0.803, 0.7121, 0.6313], ["Ga", 0.0047, 0.5347, 0.5799], ["Ga", 0.683, 0.8768, 0.8126], ["O", 0.7792, 0.3494, 0.7304], ["O", 0.0055, 0.4888, 0.5291], ["O", 0.3976, 0.8893, 0.9846], ["O", 0.4244, 0.0099, 0.5286], ["O", 0.0199, 0.6721, 0.6817], ["Zn", 0.2085, 0.506, 0.9062], ["O", 0.6415, 0.4975, 0.9373], ["O", 0.5358, 0.8602, 0.819], ["Ga", 0.9199, 0.3906, 0.7538], ["O", 0.3769, 0.1451, 0.9201], ["Ga", 0.6995, 0.0248, 0.467], ["Ga", 0.6699, 0.336, 0.7703], ["Ga", 0.8548, 0.4323, 0.648], ["O", 0.773, 0.1669, 0.4739], ["O", 0.2133, 0.6, 0.5355], ["O", 0.0665, 0.4809, 0.8749], ["O", 0.4225, 0.0572, 0.6732], ["O", 0.6552, 0.1458, 0.9107], ["Ga", 0.2982, 0.7333, 0.5429], ["Ga", 0.026, 0.1152, 0.7628], ["Ga", 0.2815, 0.1204, 0.6572], ["O", 0.4459, 0.3957, 0.8084], ["O", 0.7966, 0.2892, 0.6525], ["O", 0.3306, 0.0092, 0.8432], ["Ga", 0.549, 0.1554, 0.6617], ["O", 0.833, 0.9805, 0.52], ["O", 0.5594, 0.0969, 0.457], ["O", 0.2273, 0.5097, 0.6763], ["Ga", 0.5583, 0.7696, 0.5782], ["O", 0.8171, 0.9424, 0.4401], ["O", 0.3633, 0.4135, 0.5499], ["Ga", 0.3597, 0.968, 0.5753], ["Ga", 0.2817, 0.7283, 0.776], ["O", 0.945, 0.2315, 0.5228], ["O", 0.4702, 0.8949, 0.6035], ["O", 0.4575, 0.7667, 0.5372], ["O", 0.0941, 0.5856, 0.4545], ["O", 0.7061, 0.7314, 0.9034], ["Ga", 0.9567, 0.5764, 0.8964], ["O", 0.5621, 0.2993, 0.5246], ["O", 0.9031, 0.5082, 0.9403], ["O", 0.1912, 0.4293, 0.7989], ["Ga", 0.8698, 0.886, 0.7373], ["Ga", 0.14, 0.5154, 0.4976], ["Ga", 0.7551, 0.999, 0.6645], ["Ga", 0.276, 0.5137, 0.5767], ["Ga", 0.8216, 0.4016, 0.8449], ["O", 0.9378, 0.3872, 0.8089], ["O", 0.5755, 0.0921, 0.9834], ["Ga", 0.7658, 0.0411, 0.8974], ["O", 0.4561, 0.5086, 0.6578], ["O", 0.3643, 0.2168, 0.4935], ["O", 0.5116, 0.304, 0.671], ["O", 0.7751, 0.7194, 0.4909], ["Ga", 0.2839, 0.1262, 0.8759], ["O", 0.2282, 0.8725, 0.9368], ["O", 0.232, 0.7051, 0.8281], ["O", 0.7201, 0.4992, 0.6699], ["O", 0.2897, 0.8778, 0.7701], ["Ga", 0.817, 0.2147, 0.702], ["O", 0.6198, 0.8895, 0.4847], ["Ga", 0.9522, 0.7583, 0.6425], ["Ga", 0.0373, 0.6529, 0.734], ["O", 0.9289, 0.7516, 0.7547], ["O", 0.0203, 0.7194, 0.889], ["Ga", 0.4269, 0.6558, 0.642], ["O", 0.5572, 0.5888, 0.8545], ["O", 0.5894, 0.4582, 0.7468], ["Ga", 0.383, 0.648, 0.8459], ["O", 0.2713, 0.2793, 0.6538], ["O", 0.6246, 0.9028, 0.6631], ["Zn", 0.1995, 0.4824, 0.738], ["Ga", 0.8861, 0.3514, 0.9332], ["Ga", 0.6919, 0.7603, 0.6675], ["Zn", 0.995, 0.9838, 0.5107], ["O", 0.1538, 0.1028, 0.7909], ["O", 0.7638, 0.9451, 0.7716], ["O", 0.3299, 0.5144, 0.8666], ["O", 0.7612, 0.3255, 0.9647], ["O", 0.2907, 0.4044, 0.942], ["Ga", 0.1326, 0.9454, 0.5972], ["O", 0.4006, 0.7762, 0.6727], ["O", 0.4867, 0.9452, 0.9089], ["O", 0.8068, 0.3199, 0.8883], ["Ga", 0.0176, 0.0396, 0.849], ["O", 0.3937, 0.771, 0.8789], ["O", 0.6719, 0.8745, 0.5688], ["O", 0.8584, 0.5014, 0.5989], ["Ga", 0.2223, 0.9701, 0.8034], ["O", 0.6838, 0.3994, 0.8199], ["O", 0.5763, 0.5446, 0.4777], ["O", 0.0002, 0.2634, 0.9496], ["O", 0.2384, 0.8596, 0.5693], ["O", 0.4768, 0.7109, 0.9539], ["Ga", 0.6723, 0.3503, 0.5577], ["O", 0.7143, 0.691, 0.9771], ["O", 0.6857, 0.1867, 0.7796], ["O", 0.8147, 0.5389, 0.7619], ["Ga", 0.6397, 0.0281, 0.5827], ["Ga", 0.5878, 0.4232, 0.6498], ["O", 0.5081, 0.2919, 0.9578], ["O", 0.0099, 0.6341, 0.8124], ["Ga", 0.5498, 0.433, 0.8471], ["Ga", 0.0626, 0.4831, 0.8209], ["O", 0.3979, 0.4281, 0.4536], ["O", 0.188, 0.6527, 0.7439], ["O", 0.6425, 0.0869, 0.5319], ["Ga", 0.7037, 0.5492, 0.7233], ["O", 0.9489, 0.7826, 0.9628], ["O", 0.8932, 0.0975, 0.6713], ["Ga", 0.6432, 0.3231, 0.9275], ["Zn", 0.4722, 0.4238, 0.5043], ["O", 0.1871, 0.3672, 0.4902], ["Ga", 0.7981, 0.1436, 0.5266], ["Ga", 0.3033, 0.3926, 0.8327], ["O", 0.9918, 0.9849, 0.7322], ["Ga", 0.052, 0.1848, 0.5602], ["O", 0.9979, 0.2227, 0.6088]]}, "definitions": "The barrier for holes is the channel's valence edge less the insulator's, and that for electrons is the insulator's conduction edge less the channel's. By our own rule, the glass's valence edge passes over one filled level for every 20 anions, which in oxides usually puts it 0.2 to 0.7 eV under the highest, and with nitrogen can put it further. Its conduction edge passes over up to as many empty levels that are spread over fewer than ten atoms.", "run_times": ["r²SCAN and HSE06 on the channel's crystal in our DFT code (8 atoms): 279 s on 16 vCPUs (AMD EPYC).", "melt, quench and vibrations of the glass with PET-MAD, 6 runs (125 atoms): 3,439 to 6,053 s each on 4 vCPUs (AMD EPYC).", "r²SCAN relaxation of the glass in our DFT code, 6 runs (125 atoms): 181 to 2,548 s each on 16 vCPUs (AMD EPYC, Intel Xeon).", "levels of the glass in our DFT code, once with HSE06 and twice with dielectric-dependent PBE0, 6 runs (125 atoms): 420 to 865 s each on 16 vCPUs (AMD EPYC, Intel Xeon).", "melt and quench of the insulator on the channel with PET-MAD, 10 runs (274 atoms): 1,322 to 1,615 s each on 16 vCPUs (AMD EPYC).", "r²SCAN relaxation of the stack in our DFT code, 10 runs (274 atoms): 302 to 954 s each on 16 vCPUs (AMD EPYC, Intel Xeon)."]}